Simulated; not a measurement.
{"formula": "NaNpPd2P2", "space_group": "P-3m1", "property": "plasma frequency and Fermi velocity", "method": {"name": "r²SCAN", "program": "The DFT code and BoltzTraP2 26.3.1", "known_error": "In our tests on 28 metals, its plasma frequencies missed the measured ones by 13% in the median and were mostly too high, most of all in the magnets Fe and FeSn, at 1.7 and 2.6 times the measured."}, "notes": ["BoltzTraP2 interpolated the bands from 296 irreducible k-points. The sums over the Fermi surface are at 300 K, without spin–orbit coupling. The plasma frequency is Drude's, unscreened. All electrons are taken to have one mean free path λ, which isn't calculated. Correlations that make electrons heavier are left out.", "In reality an actinide's 5f bands are much changed by spin–orbit coupling and by correlation, which are left out, so these figures are only a rough guide wherever those bands reach the Fermi level.", "These are the figures of the magnetic order that is given, and can change much with that order.", "The remaining notes are on the crystal's structure and ground state.", "A partly filled 5f shell has several states in r²SCAN, and a calculation can end in one that is up to 0.1 eV per atom above the lowest, with another gap and another ranking of the magnetic orders. In our tests, r²SCAN's volumes for metals with moments on uranium, plutonium or americium ran from 6% too small to 15% too large.", "The ground state's moments on neptunium are the spins alone, without the orbital moments that spin–orbit coupling brings. The real moments on neptunium, and their order, may be quite different, and in many such metals they vanish.", "DFT can miss strong correlation in the 5f bands of neptunium, so the real states at the Fermi level may be quite different.", "r²SCAN can give a metal moments that are too large, or that the real one lacks, and can choose the wrong order."], "caution": "The crystal's structure or ground state is in some doubt; see the notes after the results.", "values": {"plasma_frequency_eV": 4.21, "rms_fermi_velocity_1e5_m_per_s": 5.92, "resistivity_times_mean_free_path_1e-16_ohm_m2": 16.7, "lowest_plasma_frequency_eV": 0.27, "highest_plasma_frequency_eV": 5.16, "resistivity_times_mean_free_path_along_best_axis_1e-16_ohm_m2": 11.1, "resistivity_times_mean_free_path_along_worst_axis_1e-16_ohm_m2": null}, "structure": {"cell": {"a": 4.06, "c": 8.227}, "sites": [["Na", "1a", 0, 0, 0], ["Np", "1b", 0, 0, 0.5], ["Pd", "2d", "1/3", "2/3", 0.2399], ["P", "2d", "1/3", "2/3", 0.7207]], "relaxed_in": "r²SCAN", "starting_structure": "a calculated one from the Alexandria database"}, "ground_state": {"method": "r²SCAN", "program": "dft", "energy_above_hull_meV_per_atom": 0, "magnetic_order": "antiferromagnetic", "kind_of_order_is_decided_in_this_method": false}, "notes_on_the_results": {"notes": ["The plasma frequency is 5.16 eV in the ab plane and 0.27 along c, with a root mean square of 4.21. On their own k-mesh, these sums have 0.38 states per eV and atom at the Fermi level.", "The resistivity times λ is 11.1 × 10⁻¹⁶ Ω m² in the ab plane and 3500 along c, with a harmonic mean of 16.7. A product of over 999 isn't given as a value, since it is only rough, and the k-mesh's noise can make it far too low.", "The remaining notes are on the crystal's structure and ground state.", "The magnetic order is undecided, since the lowest states are too close to rank with confidence."]}, "run_times": {"this_property": ["r²SCAN single point with band energies, 11 runs (12 atoms, 441 k-points, spin-polarised): from 46 s (bands at 296 k-points) to 2.2 min (bands at 320 k-points) on 16 vCPUs, summing to 13 min.", "BoltzTraP2, band interpolation and Boltzmann transport, 3 runs (12 atoms, 20 bands): from 7 s (296 irreducible k-points) to 9 s (49 irreducible k-points) on 4 vCPUs (AMD EPYC), summing to 24 s.", "Together these used 3.5 vCPU-hours."]}}